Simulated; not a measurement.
{"formula": "Pd6In2As", "space_group": "P-62m", "property": "optical response and colour of a metal", "method": {"name": "r²SCAN", "program": "dft", "known_error": "In our tests on 21 metals, its reflectance near 633 nm missed the measured one by 4 percentage points in the median, but by 19 to 28 in copper, TiN and AuAl₂, and in an earlier test by 38 in VN."}, "notes": ["The spectrum is that of independent particles, without local fields or spin–orbit coupling. The free electrons' damping isn't calculated, but taken as 0.1 eV. The transitions between bands are smeared by 0.1 eV, and their lifetimes, which would smooth peaks and dips, are left out.", "A reflectance is a flat surface's at normal incidence, and the colour is that of its mirror reflection in daylight. They and ε are means over polarisations. The film is free-standing and has that mean ε, and the sunlight is AM1.5G. The sphere is far smaller than the wavelength, and a value for a range is a mean over photon energy.", "The lowest plasmon is taken as the first energy at which ε₁ rises through zero with an ε₂ under 2, or under 5 if that zero is sharp."], "structure": {"cell": {"a": 7.076, "c": 3.419}, "sites": [["Pd", "3f", 0.254, 0, 0], ["Pd", "3g", 0.6129, 0, 0.5], ["In", "2c", "1/3", "2/3", 0], ["As", "1b", 0, 0, 0.5]], "relaxed_in": "r²SCAN", "starting_structure": "a calculated one from the Alexandria database"}, "values": {"unscreened_plasma_energy_of_free_electrons_eV": 4.72, "least_unscreened_plasma_energy_over_polarisations_eV": 4.39, "polarisation_of_plasmon_and_onset": "along c", "lowest_plasmon_eV": null, "interband_onset_eV": null, "reflectance_percent": {"450 nm": 52, "550 nm": 62, "633 nm": 61, "650 nm": 60}, "permittivity_at_633_nm": {"ε1": -4.4, "ε2": 26}, "interband_ε2": {"0.5 eV": 48, "0.75 eV": 31, "1 eV": 18, "1.25 eV": 16, "1.5 eV": 20, "2 eV": 25, "3 eV": 9.4, "5 eV": 6.1}, "plasmonic_quality_−ε1/ε2_at_633_nm": 0.16, "colour_CIELAB": {"L*": 82, "a*": -3, "b*": 9, "C*": 9}, "sunlight_absorbed_by_an_opaque_piece_percent": 41, "daylight_through_a_10_nm_film_percent": 23, "width_of_hyperbolic_range_eV": 0.0, "absorption_of_a_small_sphere_in_water_um2_per_um3": {"400 to 700 nm": 19, "700 to 1350 nm": 6.4}, "mean_interband_ε2_from_800_to_2500_nm": 24}, "ground_state": {"method": "r²SCAN", "program": "dft", "energy_above_hull_meV_per_atom": 45, "magnetic_order": "none"}, "notes_on_the_results": {"notes": ["The free electrons' plasma energy is 4.72 eV (4.4 across c and 5.3 along c). The plasmon is given for light polarised along c, where the crystal conducts best. That polarisation's ε₁ first rises through zero at 1.46 eV, but with an ε₂ of 12 that is too damped to count as a plasmon. That polarisation has no plasmon up to 24 eV.", "Up to 8 eV, the mean ε₂ of the transitions between bands has a local peak of 29 at 1.8 eV. For light polarised along c, the ε₂ of the transitions between bands is already over 1 at 0.3 eV, the lowest energy that is looked at, so no onset is given.", "At 633 nm, depending on the polarisation, it reflects 63% across c and 56% along c, a contrast of 7 points.", "The absorption of a small sphere of it in water has no strong, clear peak between 0.5 and 5 eV, but rises to 73 μm² per μm³ by 5 eV. The sphere's plasmon needs ε₁ near −3.5 and a small ε₂.", "From 3.05 eV to 4.39 eV, ε₁ is negative for one polarisation and positive for another, and that is the widest of several such stretches. But to count as hyperbolic it has to be larger in size than ε₂ in both, and no such range is 0.05 eV wide. Within that stretch it comes nearest at 3.44 eV, where ε is −1.7 + 9.3i across c and 1.2 + 8.1i along c."]}, "run_times": {"this_property": ["r²SCAN single point with independent-particle optics (9 atoms, 468 k-points, 151 bands, k·p interpolation between the k-points): 1.9 min on 4 vCPUs (AMD EPYC)."]}}